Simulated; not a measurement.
{"property": "adsorption energy beyond DFT", "adsorbate": "F", "adsorbate_name": "fluorine atom", "adsorbate_formula": "F", "surface": "bare Pd(111)", "series": ["Adsorption of single atoms on bare Pd(111), changing the element", "Adsorption of the radicals CH3, NH2, OH and F on bare Pd(111), changing the element", "Adsorption of F on the close-packed faces of bare metals, changing the metal"], "definition": "The energy of the slab with one adsorbate, less those of the relaxed clean slab and the free adsorbate, so that a negative one means binding. It has no zero-point, thermal or spin–orbit term.", "slab": "The slab was cut from the bulk crystal, with 4 atomic layers. The lowest 2 are held at the bulk's places. Its cell has 64 Pd, and one adsorbate on one side, which is 0.95 per nm².", "structures": "A value beyond DFT is from single points on r²SCAN+rVV10's lattice and structures, and not at its own minimum. The structure with the adsorbate is the lowest found in which it stays whole, from poses that learned potentials proposed. It is bonded to 3 Pd of the surface, in a hollow with no atom of the next layer beneath it.", "methods": {"RPA": "Exact exchange and the RPA's correlation on PBEsol's orbitals, with PAW, cutoffs of 570 eV for the orbitals and 200 eV for the response, and the DFT code's own corrections for that cutoff and for the mesh. It takes the whole slab, without spin, in a cell 22 Å high, with a shifted 2×2 mesh, and the free adsorbate in a box, spin-polarised, with 1 unpaired electron. The slab has Fermi–Dirac smearing of 0.1 eV.", "the functionals": "Plane-wave PAW DFT, with a dipole correction and Gaussian smearing of 0.2 eV, extrapolated to none. r²SCAN+rVV10 relaxed the slabs at a cutoff of 570 eV with a shifted 2×2 mesh, and their energies are single points with a shifted 3×3 mesh. rev-vdW-DF2, vdW-DF2 and RPBE each relaxed the lowest structure and its references again, with no search of its own (so a looser form may be lower in it) and with the slab scaled to its own lattice, at 510 eV (570 for vdW-DF2). The free adsorbate is in a box, at Γ with 0.01 eV of smearing. The DFT code's cutoffs are the middle of a smooth edge, and its single points have its search for lower electronic states. The slab's runs have no spin, though r²SCAN+rVV10 would lower the clean one's free energy at this smearing by 0.43 eV by making it magnetic, which is probably an artefact."}, "known_errors": {"beyond DFT": "This sort of face and adsorbate is unchecked against measurements. Against 14 measured energies of H, O, I, CH₃, CO and NO on late transition metals, RPA erred by 0.12 eV (6%) on average, which met our marks; r²SCAN+rVV10 erred by 0.54 eV (27%) in the same cases. In tests of convergence alone, a finer mesh or a higher response cutoff moved the RPA by 0.01 eV (1%) on average.", "the functionals": "Against 21 measured energies of atoms, CH₃, CO and NO on late transition metals, most at a higher coverage than ours, r²SCAN+rVV10 failed our check. It missed them by 0.55 eV on average (23% of their mean), always binding too strongly, and changes between like cases by 0.14 eV (38%). The other methods' errors in the energies were 20% in rev-vdW-DF2, 8% in vdW-DF2 and 8% in RPBE. For CO and NO alone r²SCAN+rVV10's error was 51%, and it put CO on another site on 4 of 5 metals where it is measured on top. None of those adsorbates had F. Against the RPA on its own structures, on Cu, Ru, Mo and TiN, r²SCAN+rVV10 bound molecules more strongly by 0.42 eV on average (44%, in 38 cases), and atoms and radicals by 0.45 eV (12%, in 17). rev-vdW-DF2 did so by 21% and 13%. In 70 random cases, two searches that were at least as thorough as this one differed by over 0.05 eV in five (by up to 1.2 eV, or about 50%), and in a sixth only one of them found a minimum with the molecule whole. So a lower structure is missed in a few per cent or more. In 25 cases, 1.3 to 2 times the area moved the energy by 0.02 eV on average (1%), and 0.19 at most. On ten metallic faces two more held layers moved CO's and O's energies by 0.06 eV on average (2%), and by 0.13 at most."}, "adsorption_energy_eV": {"RPA": -2.65, "r²SCAN+rVV10": -3.33, "rev-vdW-DF2": -3.37, "vdW-DF2": -3.22, "RPBE": -2.91}, "agreement": "All the methods agree on the sign.", "structure": {"about": "In Å, from the slab's nearest atom, with z along the outward normal.", "cell_ang": [[11.004, 0.0, 0.0], [-5.502, 9.529, 0.0], [0.0, 0.0, 24.0]], "adsorbate": ["F -1.44 -0.84 1.48"], "nearest_atoms_of_the_slab": ["Pd 0.00 0.00 0.00", "Pd -1.44 -2.50 0.00", "Pd -2.88 0.00 -0.01", "Pd 1.33 -2.43 -0.01", "Pd -1.44 2.37 -0.01", "Pd -4.21 -2.44 -0.01", "Pd -0.07 -1.63 -2.25", "Pd -1.45 0.76 -2.26", "Pd -2.82 -1.63 -2.26", "Pd 2.71 -0.04 0.01"]}, "run_times": ["the RPA on PBEsol's orbitals, in the DFT code, 3 runs (1 to 65 atoms): 12 to 197 s each on one H100."]}